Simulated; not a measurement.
{"formula": "SrCaLaSbO6", "space_group": "Pc", "property": "Seebeck coefficient against doping and temperature", "of": {"carriers": "holes"}, "method": {"name": "Boltzmann equation at a constant relaxation time, on r²SCAN's bands with spin–orbit coupling", "program": "The DFT code and BoltzTraP2 26.3.1", "known_error": "In our only tests with gaps over 1 eV in r²SCAN, on three oxides and TiCoSb, whose gaps reach 2.2 eV, it fell short of all 14 measured coefficients, typically by a third. Our checks add no k-points between the lines that a note describes, so a value can occasionally be off by several times what they show, above all where many bands cross near an edge, as in a supercell."}, "notes": ["Each mass is that of one parabolic band with as many holes and the same conductivity or Seebeck coefficient.", "The values without an axis are for grains of all orientations side by side. In so low a symmetry the axes are the conductivity's principal ones, which are found anew at each doping and temperature.", "While one sign of carrier conducts, the coefficient depends on how the relaxation time changes with energy, and not on its length. The second set of values has scattering in proportion to the density of states, which in doped crystals missed measurements by more, nearly always falling short, and sometimes had the wrong sign.", "Doping only moves the Fermi level in the static crystal's bands, which is crude at 10²¹ per cm³. Phonon drag and polarons are left out, and whether the crystal can be so doped or so heated isn't calculated.", "The remaining notes are on the crystal's structure and ground state.", "The gap in r²SCAN is typically 20 to 30% too narrow, by our tests."], "caution": "Some of these results are doubtful; see the notes after them.", "values": {"net_doping_per_cm3": [1e+18, 1e+19, 1e+20, 1e+21], "seebeck_coefficient_microvolt_per_K": {"300 K": [751, 552, 355, 168], "600 K": [822, 624, 426, 229], "900 K": [858, 660, 462, 264]}, "seebeck_coefficient_with_scattering_by_density_of_states_microvolt_per_K": {"300 K": [685, 487, 290, 111], "600 K": [789, 591, 393, 203], "900 K": [840, 642, 444, 249]}, "seebeck_coefficient_by_axis_microvolt_per_K": {"best conducting": {"300 K": [756, 558, 360, 172], "600 K": [824, 626, 428, 231], "900 K": [856, 657, 459, 260]}, "second": {"300 K": [730, 532, 335, 150], "600 K": [812, 614, 416, 221], "900 K": [855, 657, 459, 262]}, "third": {"300 K": [779, 581, 383, 187], "600 K": [833, 635, 436, 237], "900 K": [868, 670, 471, 273]}}, "conductivity_over_relaxation_time_1e18_per_ohm_m_s": {"300 K": [0.0046, 0.046, 0.46, 4.0], "600 K": [0.0029, 0.029, 0.29, 2.7], "900 K": [0.0022, 0.022, 0.22, 2.1]}, "conductivity_over_relaxation_time_by_axis_1e18_per_ohm_m_s": {"best conducting": {"300 K": [0.0061, 0.061, 0.6, 5.4], "600 K": [0.0039, 0.039, 0.39, 3.6], "900 K": [0.0029, 0.029, 0.29, 2.8]}, "second": {"300 K": [0.0053, 0.052, 0.51, 4.2], "600 K": [0.0029, 0.029, 0.29, 2.6], "900 K": [0.0021, 0.021, 0.21, 2.0]}, "third": {"300 K": [0.0026, 0.026, 0.26, 2.5], "600 K": [0.0019, 0.019, 0.19, 1.8], "900 K": [0.0015, 0.015, 0.15, 1.4]}}, "fermi_level_below_the_valence_band_top_eV": {"300 K": [-0.16, -0.1, -0.04, 0.02], "600 K": [-0.39, -0.28, -0.16, -0.03], "900 K": [-0.64, -0.46, -0.28, -0.1]}, "conductivity_mass_in_electron_masses": {"300 K": [6.1, 6.1, 6.2, 7.0], "600 K": [9.7, 9.7, 9.8, 11], "900 K": [13, 13, 13, 14]}, "seebeck_mass_in_electron_masses": {"300 K": [7.3, 7.3, 7.3, 7.2], "600 K": [6.4, 6.4, 6.4, 6.1], "900 K": [5.6, 5.6, 5.6, 5.5]}, "highest_power_factor_over_relaxation_time_1e10_W_per_m_K2_s": {"300 K": 11, "600 K": 14, "900 K": 14}, "doping_at_that_power_factor_per_cm3": {"300 K": 9e+20, "600 K": 1e+21, "900 K": 1e+21}, "seebeck_coefficient_at_that_power_factor_microvolt_per_K": {"300 K": 176, "600 K": 229, "900 K": 264}, "gap_of_these_bands_eV": 4.66}, "structure": {"cell": {"a": 5.767, "b": 5.931, "c": 10.051, "beta": 124.88}, "sites": [["Sr", "2a", 0, 0.2077, 0], ["Ca", "2a", 0.2615, 0.2449, 0.7501], ["La", "2a", 0.5228, 0.3019, 0.4978], ["Sb", "2a", 0.7616, 0.2488, 0.2505], ["O", "2a", 0.0984, 0.2163, 0.4804], ["O", "2a", 0.4425, 0.291, 0.0194], ["O", "2a", 0.5315, 0.0674, 0.3018], ["O", "2a", 0.6254, 0.481, 0.8066], ["O", "2a", 0.878, 0.0326, 0.6934], ["O", "2a", 0.9918, 0.4433, 0.2071]], "relaxed_in": "r²SCAN", "starting_structure": "a calculated one from the Alexandria database"}, "ground_state": {"method": "r²SCAN", "program": "dft", "energy_above_hull_meV_per_atom": 0, "magnetic_order": "none"}, "notes_on_the_results": {"notes": ["The holes are so heavy that they may hop rather than move in bands, which the calculation assumes.", "The bands have a gap of 4.66 eV, against a gap of 4.66 eV without spin–orbit coupling. r²SCAN puts empty f bands too low and filled ones too high, so these results would be unreliable if the narrow f bands of La lay near a band edge, which this calculation doesn't tell.", "Within 0.3 eV of their top, the valence bands have maxima at the zone-boundary point k = (0, 0.5, 0) (one valley), at the zone-boundary point k = (0, 0.5, 0.5) (one valley, 0.02 eV lower), at the zone-boundary point k = (0.5, 0, 0) (one valley, 0.04 eV lower), at the zone-boundary point k = (0.5, 0, 0) (one valley, shared by 2 bands, 0.09 eV lower) and further off at other points. Here k is in the reciprocal axes of the conventional cell. Valleys with a barrier of under 15 meV between them count as one. Where two bands cross, the interpolation can make the crossing look like a valley.", "The sums count the calculated bands' states within 1.2 eV of the band edges, with BoltzTraP2's limit on the Fermi function's argument (fd._FD_XMAX) set to 60. For the second set, our script finds the mean squared velocity at each energy in bins of 0.005 meV, on up to eight randomly shifted k-meshes.", "BoltzTraP2 interpolated the bands from 485 k-points that symmetry leaves distinct, and misses further points near the edges by about 1 meV. The crystal's lattice planes lie up to 8.2 Å apart, so each k-point near a band edge was put on a line of 12 across the zone, at right angles to those planes. As a check, the sums were repeated with lines of half as many, and with a Fourier series that is smoother from one line to the next, each time with other random shifts. That changes the given tables of Seebeck coefficients and conductivities by 2% or less, with a coefficient's size taken as at least 86 μV/K and at most 500.", "The highest power factor is sought among the dopings of 10¹⁷ to 10²¹ per cm³ that give the coefficient the carriers' own sign, and leave the Fermi level within 0.5 eV of the gap. At 600 and 900 K it is still rising at one of those limits."]}, "run_times": {"this_property": ["r²SCAN+SOC single point with band energies, 3 runs (20 atoms, 36 k-points): from 23 s (bands at 5 k-points) to 2.2 min (bands at 147 k-points) on 16 vCPUs (AMD EPYC), summing to 3.5 min.", "r²SCAN+SOC single point with band energies, 2 runs (20 atoms, 36 k-points): 3.2 min (bands at 165 k-points) and 5.3 min (bands at 166 k-points) on 16 vCPUs (Intel Xeon).", "BoltzTraP2, band interpolation and Boltzmann transport, 3 runs (20 atoms, 66 bands): from 54 s to 73 s (both of those: 485 irreducible k-points) on 4 vCPUs (AMD EPYC), summing to 3.1 min.", "BoltzTraP2, band interpolation and search for valleys (20 atoms, 66 bands, 160 irreducible k-points): 5 s on 4 vCPUs (AMD EPYC).", "Together these used 3.4 vCPU-hours."]}}